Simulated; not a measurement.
{"formula": "Ba4AsSe3", "space_group": "I4/mmm", "property": "relaxed structure and formation energy", "method": {"name": "r²SCAN+rVV10", "program": "dft"}, "notes": ["A learned potential took the relaxation's first steps, and DFT finished it. No distortion of lower symmetry was looked for, except any that an order of spins or orbitals brings, so the crystal may be unstable against one.", "The hull is built from a list of measured and predicted phases of these elements, in the same method. Most of those were relaxed by a learned potential and then loosely by DFT, which in a few left the potential's cell as it was.", "The states at the Fermi level are averaged over about 0.1 eV.", "A label such as Ba1 counts that element's sites, in the structure's order.", "The formation energy is relative to bcc Ba, grey As and trigonal Se.", "Our list of phases has no other structure of this formula, so none was compared.", "r²SCAN+rVV10 can give a metal moments that are too large, or that the real one lacks, and can choose the wrong order."], "caution": "Some of these results are doubtful; see the notes after them.", "values": {"formation_energy_eV_per_atom": -2.016, "energy_above_hull_meV_per_atom": 106, "cohesive_energy_eV_per_atom": 4.53, "band_gap_eV": 0.0, "states_at_fermi_level_per_eV_per_atom": 0.27, "unenhanced_sommerfeld_coefficient_mJ_per_K2_per_mol_of_atoms": 0.63, "density_g_per_cm3": 4.92, "volume_Å3_per_atom": 36.33, "magnetic_order": "antiferromagnetic", "kind_of_order_is_decided_in_this_method": false, "net_moment_μB_per_formula_unit": 0.0, "dimensions_of_bonding": 3, "is_polar": false, "nearest_neighbours_Å": {"Ba–Se": 3.28, "Ba–As": 3.3}, "neighbours": {"Ba1": "2 As at 3.30 Å and 4 Se (2 at 3.30 and 2 at 3.33 Å) [BaAs₂Se₄ octahedron]", "Ba2": "5 Se (1 at 3.28 and 4 at 3.30 Å) and 1 As at 3.39 Å [BaSe₅As octahedron]", "As": "6 Ba (4 at 3.30 and 2 at 3.39 Å)", "Se1": "6 Ba (2 at 3.28 and 4 at 3.30 Å)", "Se2": "6 Ba (4 at 3.30 and 2 at 3.33 Å)"}, "lowest_mixture_of_other_formulas": [{"formula": "BaSe", "space_group": "Fm-3m", "share_of_atoms": 0.75, "formation_energy_eV_per_atom": -2.395, "structure_is_from": "the Materials Project"}, {"formula": "Ba5As4", "space_group": "Cmce", "share_of_atoms": 0.141, "formation_energy_eV_per_atom": -1.375, "structure_is_by_analogy": true}, {"formula": "Ba3As4", "space_group": "Fdd2", "share_of_atoms": 0.109, "formation_energy_eV_per_atom": -1.213, "structure_is_by_analogy": true}], "energy_above_that_mixture_meV_per_atom": 106}, "structure": {"cell": {"a": 6.602, "c": 13.334}, "sites": [["Ba", "4c", 0, 0.5, 0], ["Ba", "4e", 0, 0, 0.2539], ["As", "2a", 0, 0, 0], ["Se", "2b", 0, 0, 0.5], ["Se", "4d", 0, 0.5, 0.25]], "relaxed_in": "r²SCAN+rVV10", "before_relaxation": {"source": "a calculated one from the Alexandria database", "space_group": "I4/mmm", "cell": {"a": 6.673, "c": 13.465}, "sites": [["Ba", "4c", 0, 0.5, 0], ["Ba", "4e", 0, 0, 0.2538], ["As", "2a", 0, 0, 0], ["Se", "2b", 0, 0, 0.5], ["Se", "4d", 0, 0.5, 0.25]]}}, "notes_on_the_results": {"notes": ["Through its 2 As and 4 Se, Ba1 shares edges with 12 Ba, and corners with 6 Ba (Ba–Se/As–Ba 180°). Through its 1 As and 5 Se, Ba2 shares edges with 12 Ba, and corners with 6 Ba (Ba–Se/As–Ba 178 to 180°).", "The magnetic order is undecided, since the lowest states are too close to rank with confidence.", "In its magnetic order, a distortion shifts atoms by up to 0.03 Å, which is averaged out in the structure that is given.", "It has no gap, as the valence and conduction bands overlap, by at least 0.61 eV."], "on_the_method": {"known_error": "On compounds with a large volume per atom in our tests, it missed measured formation enthalpies by 0.06 eV per atom and volumes by 1.7% on average. Its competing phases and elements may have used any of our builds. Put on one zero, their energies agreed within 0.13 meV per atom in nine of ten, but about one magnetic run in fifty ended in another state."}}, "run_times": {"relaxation_and_ground_state": ["The learned potential PET-MAD, first guess at the structure, which DFT may not use (8 atoms): 16 s on 4 vCPUs (AMD EPYC).", "r²SCAN+rVV10 single point, 4 runs (8 atoms): from 13 s (32 k-points, spin-polarised) to 17 s (128 k-points, spin-polarised, light settings) on 4 vCPUs (Intel Xeon), summing to 58 s.", "r²SCAN+rVV10 single point, 6 runs (spin-polarised, light settings): from 5 s (16 atoms, 64 k-points) to 71 s (32 atoms, 64 k-points) on 16 vCPUs, summing to 3.4 min.", "r²SCAN+rVV10 relaxation, 6 runs (spin-polarised): from 8 s (8 atoms, 147 k-points, 5 steps) to 4.4 min (32 atoms, 128 k-points, 4 steps) on 16 vCPUs, summing to 6.8 min.", "r²SCAN+rVV10 single point with band energies, 2 runs (32 atoms, 128 k-points, spin-polarised): 3.0 min (bands at 18 k-points) and 8.5 min (bands at 71 k-points) on 16 vCPUs (Intel Xeon).", "Together these used 5.9 vCPU-hours."]}}